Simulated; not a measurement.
{"formula": "Mg4Ag3Ga2", "space_group": "C2/m", "property": "orbital make-up of the electronic states", "method": {"name": "r²SCAN, with Löwdin's projections of the states", "program": "our DFT code", "known_error": "In our tests on 61 crystals, our DFT code and VASP agreed within 0.05 eV on a centre and 1 point on a share nine times in ten, but another choice of orbitals often changes a share by 10 to 60% of itself, and typically moves a centre by 0.1 eV, or by 0.3 for an early metal's d and 0.7 for a metal's p."}, "notes": ["Our DFT code projects the states on free atoms' orbitals, made orthogonal by Löwdin's method, and our own script averages over energy, so counts and shares are approximate.", "A shell's centre is the mean energy of the middle 80% of its filled states, over all its element's atoms, and its marks are the means around their 10% and 90% points. Its count includes its share of the bonds, so a formally empty shell has one too.", "Energies are from the Fermi level, and states are counted down to −12 eV, or −17 for Ga 4s and Ga 4p. A shell may have gaps between its marks, so its centre is a mean and needn't be a level. Weight in a distant band can pull a mark far out, and the centre too.", "Densities of states are of both spins, and are converged to about 5%, except beside narrow peaks and in dips. Those at the Fermi level are averaged over about 0.1 eV, so beside a steep edge they take in its tail."], "caution": "Some of these results are doubtful; see the notes after them.", "values": {"filled_shells": {"Ag 4d": {"electrons_per_atom": 9.8, "centre_eV": -5.41, "lower_mark_eV": -6.1, "upper_mark_eV": -4.4}, "Ga 4s": {"electrons_per_atom": 1.6, "centre_eV": -6.32, "lower_mark_eV": -8.5, "upper_mark_eV": -1.9}, "Ga 4p": {"electrons_per_atom": 3.4, "centre_eV": -2.81, "lower_mark_eV": -5.9, "upper_mark_eV": -0.5}}, "states_at_the_fermi_level_per_eV_per_atom": 0.26, "mean_states_per_eV_per_atom_in_ranges_from_the_fermi_level": {"−1.5 to 0 eV": 0.31, "−0.3 to 0 eV": 0.29, "0 to 0.3 eV": 0.26, "0 to 1.5 eV": 0.29}, "shares_at_the_fermi_level_percent": {"Ga 4p": 42, "Ga 4s": 5, "Ag 4d": 5, "the rest": 48}, "states_at_the_fermi_level_per_eV_per_atom_of_its_element": {"Ag 4d": 0.035, "Ga 4s": 0.059, "Ga 4p": 0.49}}, "structure": {"cell": {"a": 8.891, "b": 4.342, "c": 8.602, "beta": 101.87}, "sites": [["Mg", "4i", 0.0169, 0, 0.3312], ["Mg", "4i", 0.34, 0, 0.1108], ["Ag", "2a", 0, 0, 0], ["Ag", "4i", 0.3394, 0, 0.4487], ["Ga", "4i", 0.3154, 0, 0.7681]], "relaxed_in": "r²SCAN", "starting_structure": "a calculated one from the Alexandria database"}, "ground_state": {"method": "r²SCAN", "program": "our DFT code", "energy_above_hull_meV_per_atom": 59, "magnetic_order": "none"}, "notes_on_the_results": {"notes": ["Within 1.5 eV of the Fermi level the density of states, per eV and atom and averaged over about 0.1 eV, is highest (0.35) at +1.25 eV. Within 1.5 eV of the Fermi level it is lowest (0.25) at +0.50 eV.", "The rest of the states lies in shells that aren't named, such as most elements' outer s, or in no orbital, as between the atoms. At the Fermi level it is so large that the named shells are a poor description. Most metals' empty p shells aren't projected on, so their neighbours' counts and shares take in part of that weight."]}, "run_times": {"this_property": ["Our DFT code, r²SCAN single point with density of states (9 atoms, 405 k-points, 2,312-point k-mesh for the density of states): 30 s on 16 vCPUs (AMD EPYC)."]}}